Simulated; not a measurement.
{"formula": "SrAgBi", "space_group": "P6_3/mmc", "property": "electron–phonon coupling and superconductivity", "method": {"name": "An attempt at harmonic phonons and their coupling to the electrons by linear response in r²SCAN, without spin–orbit coupling", "program": "dft", "known_error": "In our tests, several metals that have been made had an imaginary phonon in PBEsol, and of the 48 that didn't, three had one in r²SCAN."}, "notes": ["The second relaxation and the linear response have no dispersion forces."], "caution": "The crystal's structure or ground state is in some doubt; see the notes after the results.", "structure": {"cell": {"a": 4.879, "c": 8.596}, "sites": [["Sr", "2a", 0, 0, 0], ["Ag", "2c", "1/3", "2/3", 0.25], ["Bi", "2d", "1/3", "2/3", 0.75]], "relaxed_in": "r²SCAN+rVV10", "starting_structure": "a measured one from the Crystallography Open Database"}, "values": {"electron_phonon_coupling_lambda": null, "superconducting_temperature_K": null}, "ground_state": {"method": "r²SCAN+rVV10", "program": "dft", "energy_above_hull_meV_per_atom": 0, "magnetic_order": "none"}, "notes_on_the_results": {"notes": ["No value is given. In r²SCAN it has an imaginary harmonic phonon, of 1.1i meV at Γ, which is small enough to be an error of the meshes or the functional. In that phonon, Ag has 77% of the atoms' mean square displacement and Bi 23%. That displacement is 100% along c. Of the mean square motion between Ag and its nearest neighbours (Bi), nearly all is across the bonds. There were 2 runs, in which the phonons' mesh, the k-points and the Fermi surface's mesh stood for supercells of the following widths. At 15, 29 and 88 Å, a calculated phonon was imaginary, at 1.5i meV. At 15, 44 and 88 Å, a calculated phonon was imaginary, at 1.1i meV. For the linear response, the crystal was first relaxed again in r²SCAN, where its volume is 2.5% larger. Spin–orbit coupling is left out, which may matter with Bi.", "The remaining notes are on the crystal's structure and ground state.", "The ground state's bands, in r²SCAN+rVV10, touch or overlap only slightly, and that functional can close a real gap."]}, "run_times": {"this_property": ["r²SCAN single point, 2 runs (6 atoms): 5 s (75 k-points) and 10 s (600 k-points) on 4 vCPUs (AMD EPYC).", "r²SCAN relaxation (6 atoms, 320 k-points, 5 steps): 15 s on 4 vCPUs (AMD EPYC).", "r²SCAN DFPT electron–phonon coupling with its ground state, Boltzmann resistivity and Eliashberg equations, completed despite an imaginary phonon (6 atoms, 144 k-points, 18-point q-mesh, 3,888-point fine k- and q-mesh): 19 min on 16 vCPUs (AMD EPYC).", "r²SCAN DFPT electron–phonon coupling with its ground state, Boltzmann resistivity and Eliashberg equations, completed despite an imaginary phonon (6 atoms, 486 k-points, 18-point q-mesh, 3,888-point fine k- and q-mesh): 44 min on 60 vCPUs (Intel Xeon).", "Together these used 49 vCPU-hours."]}}